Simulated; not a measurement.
{"formula": "Ba5Sr2", "space_group": "R-3m", "property": "orbital make-up of the electronic states", "method": {"name": "r²SCAN, with Löwdin's projections of the states", "program": "our DFT code", "known_error": "In our tests on 61 crystals, our DFT code and VASP agreed within 0.05 eV on a centre and 1 point on a share nine times in ten, but another choice of orbitals often changes a share by 10 to 60% of itself, and typically moves a centre by 0.1 eV, or by 0.3 for an early metal's d and 0.7 for a metal's p."}, "notes": ["Our DFT code projects the states on free atoms' orbitals, made orthogonal by Löwdin's method, and our own script averages over energy, so counts and shares are approximate."], "caution": "Some of these results are doubtful; see the notes after them.", "structure": {"cell": {"a": 7.096, "c": 30.213}, "sites": [["Ba", "3a", 0, 0, 0], ["Ba", "6c", 0, 0, 0.2817], ["Ba", "6c", 0, 0, 0.4286], ["Sr", "6c", 0, 0, 0.1421]], "relaxed_in": "r²SCAN", "starting_structure": "a calculated one from the Alexandria database"}, "values": {"filled_shells": null, "shares_at_the_fermi_level_percent": null}, "ground_state": {"method": "r²SCAN", "program": "our DFT code", "energy_above_hull_meV_per_atom": 12, "magnetic_order": "antiferromagnetic"}, "notes_on_the_results": {"notes": ["A run for this analysis departs from the ground state's: a moment differs by 0.19 μB. So one of the two isn't converged, or they are in different states. For that reason its figures, which follow, don't count as the crystal's values. Filled states per atom, of the shells that this analysis covers, with their centre, and in brackets their mean energies around the 10% and the 90% mark: Ba 5p, 6.0 electrons at −14.69 eV (−14.86 to −14.54). Energies are from the Fermi level, and states are counted down to −17 eV. A shell may have gaps between its marks, and a little weight in a distant band can pull either one far out.", "A run for this analysis departs from the ground state's: a moment differs by 0.19 μB. So one of the two isn't converged, or they are in different states. For that reason its figures, which follow, don't count as the crystal's values. States at the Fermi level, per eV and per atom of each element: Ba 5d 0.816 and Sr 4d 0.723. So the states there are 65% Ba 5d, 23% Sr 4d and 12% in other orbitals. The d shells of Ba and Sr are wide enough to take in part of their neighbours' states, so their shares can be too high. All the states, of both spins, per eV and atom: 0.901 at the Fermi level. Below it they average 1.464 over 0.3 eV and 1.055 over 1.5 eV, and above it 1.181 and 2.051. Within 1.5 eV of the Fermi level, and averaged over about 0.1 eV, that density is highest (3.12) at +0.80 eV. It is lowest (0.48) at −1.35 eV.", "The remaining notes are on the crystal's structure and ground state.", "Only some starts reach its moments, and DFT often gives such a metal moments that the real one lacks, so this one's may not be real."]}, "run_times": {"this_property": ["Our DFT code, r²SCAN single point with density of states, 8 runs (14 atoms, 11×11×11 k-mesh for the density of states, spin-polarised): from 3.9 min (6×6×6 k-mesh) to 9.7 min (9×9×9 k-mesh) on 16 vCPUs (AMD EPYC), summing to 53 min.", "Of these, the runs added for the analysis of the shells (methods run: r²SCAN) used 6.5 vCPU-hours.", "Of these, the runs added for the analysis of the Fermi level (methods run: r²SCAN) used 7.7 vCPU-hours.", "A calculation may also rest on runs that weren't added for it."]}}